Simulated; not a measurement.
{"title": "Dissociative adsorption, on bare wurtzite ZnO(10-10): ZrCl₄ dissociates at its bond to Cl", "sort": "dissociative adsorption", "process": "Steps of this sort occur in chemical vapour and atomic layer deposition. These molecules and this surface are one of many combinations that were calculated for comparison, and need not be a working process.", "equation": "ZrCl₄ → ZrCl₃* + Cl*", "notation": "A star marks what is bound to the surface.", "surface": "bare wurtzite ZnO(10-10)", "molecules": ["ZrCl₄, zirconium tetrachloride"], "series": [{"series": "on several surfaces: ZrCl₄ dissociates at its bond to Cl", "what_changes": "the surface", "here": "bare wurtzite ZnO(10-10)"}, {"series": "on bare wurtzite ZnO(10-10): MCl₄ dissociates at its bond to Cl", "what_changes": "the central atom M", "here": "Zr"}, {"series": "on bare wurtzite ZnO(10-10): ZrL₄ dissociates at its bond to L", "what_changes": "the ligand L", "here": "Cl"}], "method": {"slab": "The slab was cut from the bulk crystal, with 4 bilayers, of which the lowest 2 are held. Its back is bare and relaxed. The cell has r²SCAN+rVV10's own lattice constants. For this record DFT relaxed all but the 64 held atoms of the slab's 128 (Zn₆₄O₆₄), in a periodic cell of 12.90 by 10.39 Å at 90° (1.34 nm²) that is 25 Å high. Any DFT that went into making the slab beforehand, as for its lattice constants, was done in our DFT code, another plane-wave PAW code.", "dft": "Plane-wave PAW DFT in VASP 6.6.1, with a cutoff of 500 eV, the Γ point alone, Gaussian smearing of 0.01 eV and a dipole correction. Each gas is one molecule in a box, at the same cutoff. The PAW datasets are VASP's Cl_h, O_GW_new, Zn_GW and Zr_sv_GW, whose projectors are applied in real space on slabs. Structures were converged on r²SCAN+rVV10's own forces, to 0.03 eV/Å unless a doubt says otherwise, by our optimiser, in which a learned potential only chooses the next point. Each energy is then a single point from a fresh start, with its total moment held at a whole number. Where a closed shell on a slab had orbitals that polarise easily, or a narrow gap, a start with opposed moments was tried too, and a triplet if that won, if the gap was narrow or, in r²SCAN+rVV10, if one atom had filled and empty levels close together. A molecule with a small gap was tried at other total moments. Other methods began from r²SCAN+rVV10's moments, and on a slab kept an open shell's total. The lowest state is given, and that search can miss a lower one. The values in HSE06-D3(BJ), rev-vdW-DF2 and RPBE are such single points on r²SCAN+rVV10's structures, and not those methods' own minima or saddles. RPBE has no dispersion term, so can put a state that dispersion binds, as it does a large adsorbed molecule, far too high. Short launches in RPBE start each run, seed its spins, and print the charges of r²SCAN+rVV10's orbitals, which they then hold still. Their energies and forces, of which VASP can warn, aren't used.", "search": "Paths were searched with the potential PET-MAD (PET-MAD-S 1.6, learned from r²SCAN without spin), with D3(BJ) added. From 8 choices of reacting atoms it relaxed 224 poses with the bonds half made, tried to climb from 32 of them to saddles, and drove the bonds from 20 other starts, and found 30 paths, repeats included. The choices were of these sorts: with the molecule's Zr brought to an O atom bonded to three Zn, and its Cl to a Zn atom bonded to three O, across the bond between those; with the molecule's Zr brought to an O atom bonded to three Zn, and its Cl to a Zn atom bonded to three O; with the molecule's Zr brought to an O atom bonded to four Zn, and its Cl to a Zn atom bonded to three O, across the bond between those. A second learned potential made 170 further searches for saddles and relaxed 200 poses of the adsorbed gas. 5 of the lowest paths were then tried in DFT. The record gives one that runs downhill from the gas if there is one, and otherwise the lowest, preferring those without side reactions. Each saddle has a negative curvature in DFT, and was followed down on both sides. A lower path, or another reaction altogether, may exist. Any barrier between the gas and the path's start wasn't searched for in DFT.", "zero_point_terms": "They are harmonic, from the vibrations of 13 atoms at and around the reacting bonds, with all the others held. Each is for r²SCAN+rVV10's own states, and needn't suit a method whose value is between others. DFT's are from central differences of 0.03 Å, which soften the turning of an X–H, so that a free H₂'s or HF's reads up to about 200i cm⁻¹. "}, "known_errors": ["This sort of step missed our check against measurements. Against 2 measured activation energies of water's and methanol's sticking on Si(001), with zero-point terms added, r²SCAN+rVV10 was off by 0.45 eV on average (123% of their mean size), and too low in each. On the same structures the error was 0.27 eV (74%) in HSE06-D3(BJ), 0.33 eV (92%) in rev-vdW-DF2, 0.15 eV (40%) in RPBE. An apparent activation energy of sticking is only a rough measure of the saddle's energy from the gas. No precursor was checked. These checks, and any counts of repeated searches, are from calculations in our DFT code, another code. On our DFT code's structures for 81 cases, VASP's barriers and energies differed from that code's by a mean 0.016 eV in r²SCAN+rVV10 (1.4% of their mean size), by 0.009 eV or less in HSE06-D3(BJ) and RPBE (under 1%), and by 0.031 eV in rev-vdW-DF2 (3%). In the 38 quickest of 64 cases that were repeated whole, r²SCAN+rVV10's values differed by a median 0.013 eV (1%). But three of those searches ended with another path or site, and had values up to fourfold, or 1.5 eV, apart.", "In 97 random steps of this kind, searched with one potential, a second search with twice the tries found a path more than 0.1 eV lower, or one with no barrier, in 16, where barriers averaged 0.9 eV. Three slower ones hadn't ended, and neither search can find a mechanism that wasn't among its routes.", "In our DFT code, a finer k-mesh moved barriers and reaction energies by under 0.01 eV on average (under 1%), and by 0.17 eV at most.", "Energies are electronic ones, extrapolated to no smearing, with no zero-point, thermal or entropy terms and no spin–orbit coupling. They hold for this slab and coverage, and the slab's size wasn't varied for this case."], "reacting_bonds": {"site_and_mechanism": "with the molecule's Zr brought to an O atom bonded to three Zn, and its Cl to a Zn atom bonded to three O", "bonds_to_form": ["Zr129–O128", "Cl131–Zn114"], "bonds_to_break": ["Zr129–Cl131"]}, "outcome": "One saddle was found on the path.", "values": [{"quantity": "barrier", "definition": "The energy of the saddle less that of the path's start.", "eV": {"r²SCAN+rVV10": 0.4, "HSE06-D3(BJ)": 0.42, "rev-vdW-DF2": 0.38, "RPBE": 0.28}, "agreement": "The slab's 3 methods with dispersion span 0.04 eV, or 10% of r²SCAN+rVV10's value.", "zero_point_term_to_add_eV": {"r²SCAN+rVV10": -0.02}}, {"quantity": "saddle's energy from the gas", "definition": "The energy of the saddle less that of the reactants apart. It's negative where the saddle lies below the gas's level.", "eV": {"r²SCAN+rVV10": -3.77, "HSE06-D3(BJ)": -3.94, "rev-vdW-DF2": -3.23, "RPBE": -1.72}, "agreement": "The slab's 3 methods with dispersion agree on the sign, and span 0.71 eV, or 19% of r²SCAN+rVV10's value. RPBE, without dispersion, has the same sign as r²SCAN+rVV10.", "zero_point_term_to_add_eV": {"r²SCAN+rVV10": 0.01}}, {"quantity": "reverse barrier", "definition": "The energy of the saddle less that of the path's end.", "eV": {"r²SCAN+rVV10": 0.08, "HSE06-D3(BJ)": 0.07, "rev-vdW-DF2": 0.09, "RPBE": 0.13}, "agreement": "The slab's 3 methods with dispersion span 0.02 eV.", "zero_point_term_to_add_eV": {"r²SCAN+rVV10": 0.0}}, {"quantity": "adsorption energy", "definition": "The energy of the path's start less that of the reactants apart. It's negative where the gas binds, before it reacts. Places near the reacting sites were searched, and DFT also began from the lowest pose of a separate search over the whole face.", "eV": {"r²SCAN+rVV10": -4.16, "HSE06-D3(BJ)": -4.35, "rev-vdW-DF2": -3.61, "RPBE": -2.0}, "agreement": "The slab's 3 methods with dispersion agree on the sign, and span 0.74 eV, or 18% of r²SCAN+rVV10's value. RPBE, without dispersion, has the same sign as r²SCAN+rVV10.", "zero_point_term_to_add_eV": {"r²SCAN+rVV10": 0.03}}, {"quantity": "reaction energy", "definition": "The energy of the path's end less that of the reactants apart. It's negative where the step releases energy. The product is the minimum in which this path ends, and may not be the lowest.", "eV": {"r²SCAN+rVV10": -3.84, "HSE06-D3(BJ)": -4.01, "rev-vdW-DF2": -3.32, "RPBE": -1.85}, "agreement": "The slab's 3 methods with dispersion agree on the sign, and span 0.69 eV, or 18% of r²SCAN+rVV10's value. RPBE, without dispersion, has the same sign as r²SCAN+rVV10.", "zero_point_term_to_add_eV": {"r²SCAN+rVV10": 0.01}}], "rate_constants": {"about": "log₁₀ of rates in s⁻¹ over one saddle at one site, by harmonic transition-state theory. Each takes its method's energies, and r²SCAN+rVV10's quantum vibrations of the atoms that the zero-point terms cover, with those under 50 cm⁻¹ raised to that. The spread is that of the methods with dispersion. It isn't the whole error, since tunnelling, other paths, anharmonic motion and the other atoms' entropy are left out. None is given where a barrier is too low for the theory, or from a molecule that the method binds by under 3kT. They haven't been checked against measurements, and aren't rates of growth or etching.", "tables": [{"of": "From the path's start over the saddle. The molecule can desorb instead, so this doesn't rank gases by how readily they react.", "rates": [{"celsius": 100, "log10_per_second": {"r²SCAN+rVV10": 7.7, "HSE06-D3(BJ)": 7.4, "rev-vdW-DF2": 8.0, "RPBE": 9.3}, "spread_in_decades": 0.6}, {"celsius": 200, "log10_per_second": {"r²SCAN+rVV10": 8.9, "HSE06-D3(BJ)": 8.6, "rev-vdW-DF2": 9.0, "RPBE": 10.1}, "spread_in_decades": 0.4}, {"celsius": 300, "log10_per_second": {"r²SCAN+rVV10": 9.6, "HSE06-D3(BJ)": 9.4, "rev-vdW-DF2": 9.7, "RPBE": 10.6}, "spread_in_decades": 0.3}, {"celsius": 400, "log10_per_second": {"r²SCAN+rVV10": 10.1, "HSE06-D3(BJ)": 9.9, "rev-vdW-DF2": 10.2, "RPBE": 10.9}, "spread_in_decades": 0.3}]}, {"of": "Backwards from the path's end over the saddle.", "rates": [{"celsius": 100, "log10_per_second": {"r²SCAN+rVV10": 11.1, "HSE06-D3(BJ)": 11.2, "rev-vdW-DF2": 11.0, "RPBE": 10.3}, "spread_in_decades": 0.2}, {"celsius": 200, "log10_per_second": {"r²SCAN+rVV10": 11.3, "HSE06-D3(BJ)": 11.4, "rev-vdW-DF2": 11.2, "RPBE": 10.7}, "spread_in_decades": 0.2}, {"celsius": 300, "log10_per_second": {"r²SCAN+rVV10": 11.5, "HSE06-D3(BJ)": 11.5, "rev-vdW-DF2": 11.4, "RPBE": 11.0}, "spread_in_decades": 0.1}, {"celsius": 400, "log10_per_second": {"r²SCAN+rVV10": 11.6, "HSE06-D3(BJ)": 11.6, "rev-vdW-DF2": 11.5, "RPBE": 11.2}, "spread_in_decades": 0.1}]}]}, "notes": ["A separate search over sites and conformers found no product of this equation alone that lies more than 0.05 eV below this path's.", "HSE06-D3(BJ)'s exact exchange is on VASP's coarser grid (PRECFOCK = Fast). "], "states": {"about": "All of these are r²SCAN+rVV10's, unless a key names another method. An atom's number is its place in the cell, and a bonded neighbour is any atom within about 1.3 times the sum of the covalent radii, which at a saddle can be a mere contact. Energies count from the surface before the step, with any arriving gas far away. An imaginary wavenumber is from DFT's curvature along a direction that the optimiser's model gave, so its size is roughly a lower limit. A slab's gap and edges are those of the whole thin slab at its k-points, surface states and underside included, so they aren't the material's own. Where a molecule has no bound empty level, its LUMO is a state of its box. The dipole is the whole cell's, and is positive where its positive end is on top. Bader's charges are from VASP's smooth valence density, in basins that critic2 found, and in tests lay up to 0.23 e from those of our DFT code (about 6% of Si's, and 10% of H's). ", "in_order": [{"state": "the surface before the step", "is": "a minimum", "bonded_neighbours_Å": {"Zn114": "O122 1.84, O106 1.91, O108 1.91", "O128": "Zn120 1.84, Zn98 1.91, Zn104 1.91"}, "bader_charges_e": {"Zn114": 1.22, "O128": -1.22}, "gap_eV": {"r²SCAN+rVV10": 1.23, "HSE06-D3(BJ)": 2.51}, "band_edges_from_the_vacuum_eV": {"r²SCAN+rVV10": {"highest_filled": -5.91, "lowest_empty": -4.68}, "HSE06-D3(BJ)": {"highest_filled": -6.72, "lowest_empty": -4.21}}, "dipole_e_Å": -0.02}, {"state": "the arriving gas", "is": "a molecule of ZrCl₄", "lengths_Å": {"Zr129–Cl131": 2.32}, "bonded_neighbours_Å": {"Zr129": "Cl132 2.32, Cl131 2.32, Cl130 2.32, Cl133 2.32", "Cl131": "Zr129 2.32"}, "bader_charges_e": {"Zr129": 2.34, "Cl131": -0.59}, "homo_lumo_gap_eV": {"r²SCAN+rVV10": 5.3, "HSE06-D3(BJ)": 6.2}}, {"state": "the path's start", "is": "a minimum", "energy_eV": -4.16, "lengths_Å": {"Zr129–O128": 2.02, "Cl131–Zn114": 2.32, "Zr129–Cl131": 2.61}, "bonded_neighbours_Å": {"Zn114": "O108 1.91, O106 1.93, O122 2.09, Cl131 2.32", "O128": "Zn98 2.01, Zn104 2.04, Zn120 2.09, Zr129 2.02", "Zr129": "O122 2.02, O128 2.02, Cl133 2.58, Cl132 2.58, Cl131 2.61, Cl130 2.61", "Cl131": "Zn114 2.32, Zr129 2.61"}, "bader_charges_e": {"Zn114": 1.25, "O128": -1.25, "Zr129": 2.47, "Cl131": -0.62, "sum over the atoms from the gas": -0.06}, "gap_eV": {"r²SCAN+rVV10": 1.28, "HSE06-D3(BJ)": 2.56}, "dipole_e_Å": -0.29, "other_bonds_since_the_reactants": "Zn113–Cl133, Zn119–Cl132, Zn120–Cl130 and O122–Zr129 formed"}, {"state": "the saddle", "is": "a saddle", "energy_eV": -3.77, "lengths_Å": {"Zr129–O128": 2.01, "Cl131–Zn114": 2.22, "Zr129–Cl131": 3.54}, "angles_deg": {"Cl131–Zr129–O128": 124, "Zr129–Cl131–Zn114": 65}, "bonded_neighbours_Å": {"Zn114": "O106 1.92, O108 1.94, O122 2.19, Cl131 2.22", "O128": "Zr129 2.01, Zn98 2.05, Zn120 2.05, Zn104 2.05", "Zr129": "O122 1.97, O128 2.01, Cl130 2.48, Cl133 2.55, Cl132 2.55", "Cl131": "Zn114 2.22"}, "bader_charges_e": {"Zn114": 1.23, "O128": -1.25, "Zr129": 2.46, "Cl131": -0.63, "sum over the atoms from the gas": -0.08}, "gap_eV": {"r²SCAN+rVV10": 1.29, "HSE06-D3(BJ)": 2.56}, "dipole_e_Å": -0.27, "other_bonds_since_the_reactants": "Zn113–Cl133, Zn119–Cl132, Zn120–Cl130 and O122–Zr129 formed"}, {"state": "the path's end", "is": "a minimum", "energy_eV": -3.84, "lengths_Å": {"Zr129–O128": 2.0, "Cl131–Zn114": 2.28, "Zr129–Cl131": 4.19}, "bonded_neighbours_Å": {"Zn114": "O106 1.94, O108 1.95, O122 2.15, Cl131 2.28", "O128": "Zr129 2.00, Zn120 2.03, Zn104 2.06, Zn98 2.07", "Zr129": "O122 1.98, O128 2.00, Cl130 2.44, Cl133 2.54, Cl132 2.54", "Cl131": "Zn114 2.28, Zn116 2.46"}, "bader_charges_e": {"Zn114": 1.25, "O128": -1.25, "Zr129": 2.47, "Cl131": -0.6, "sum over the atoms from the gas": -0.05}, "gap_eV": {"r²SCAN+rVV10": 1.28, "HSE06-D3(BJ)": 2.55}, "dipole_e_Å": -0.22, "other_bonds_since_the_reactants": "Zn113–Cl133, Zn116–Cl131, Zn119–Cl132, Zn120–Cl130 and O122–Zr129 formed"}]}, "structures": {"about": "Positions in Å of the reacting groups and the atoms that hold them, with the vacuum along +z. The slab is periodic in its plane, so two bonded atoms may be printed a cell apart. The minima and saddles are r²SCAN+rVV10's.", "the path's start": "Zn98 0.01 10.59 13.93; Zn104 -3.18 10.38 14.53; O106 0.00 7.15 14.41; O108 3.21 7.16 14.39; Zn113 1.63 13.10 15.38; Zn114 1.63 7.71 15.30; Zn116 4.84 7.94 15.02; Zn119 -1.60 13.10 15.38; Zn120 -1.62 7.72 15.30; O122 1.36 9.78 15.19; O128 -1.34 9.78 15.19; Zr129 0.01 9.98 16.68; Cl130 -1.61 8.14 17.58; Cl131 1.62 8.14 17.58; Cl132 -1.62 11.85 17.38; Cl133 1.64 11.84 17.38", "the saddle": "Zn98 0.00 10.56 13.91; Zn104 -3.22 10.41 14.51; O106 0.06 7.16 14.40; O108 3.24 7.12 14.29; Zn113 1.64 13.10 15.37; Zn114 1.68 7.61 15.34; Zn116 4.73 7.91 15.23; Zn119 -1.62 13.13 15.36; Zn120 -1.55 7.78 15.25; O122 1.34 9.77 15.23; O128 -1.39 9.82 15.23; Zr129 0.02 10.12 16.64; Cl130 -0.86 8.01 17.60; Cl131 2.68 7.88 17.31; Cl132 -1.62 11.92 17.39; Cl133 1.68 11.88 17.41", "the path's end": "Zn98 0.06 10.52 13.91; Zn104 -3.24 10.43 14.49; O106 0.09 7.19 14.43; O108 3.24 7.14 14.24; Zn113 1.66 13.13 15.37; Zn114 1.73 7.64 15.37; Zn116 4.70 7.86 15.35; Zn119 -1.63 13.15 15.34; Zn120 -1.53 7.82 15.19; O122 1.36 9.76 15.33; O128 -1.41 9.85 15.22; Zr129 -0.05 10.26 16.63; Cl130 -0.59 8.11 17.64; Cl131 3.10 7.54 17.19; Cl132 -1.72 12.00 17.41; Cl133 1.63 11.97 17.46"}, "run_times": ["search for the step's paths with the learned potential PET-MAD and D3(BJ) (133 atoms): 2,943 s on 16 vCPUs (AMD EPYC).", "first guesses at the step's saddles with the learned potential PET-MAD and D3(BJ) (133 atoms): 278 s on 16 vCPUs (Intel Xeon).", "searches for saddles and their ends with a learned potential, and not DFT, 3 runs (133 atoms): 31 to 219 s each on one shared H100.", "turning groups about their bonds, with no energies: 2 s on 4 vCPUs (AMD EPYC).", "relaxations with a learned potential, and not DFT, 2 runs (133 atoms): 22 to 37 s each on one shared H100.", "checks of the proposed structures with the learned potential PET-MAD and D3(BJ), 2 runs (133 atoms): 24 to 1,185 s each on 8 vCPUs (AMD EPYC).", "r²SCAN+rVV10 relaxation in VASP, with the learned potential PET-MAD choosing the steps, 9 runs (128 to 133 atoms): 843 to 1,805 s each on 32 vCPUs (AMD EPYC, Intel Xeon).", "r²SCAN+rVV10 single point in VASP, after a rough start in RPBE, 12 runs (128 to 133 atoms): 528 to 1,849 s each on 32 vCPUs (AMD EPYC, Intel Xeon).", "r²SCAN+rVV10 relaxation of a molecule in VASP, with the learned potential PET-MAD choosing the steps (5 atoms): 318 s on 8 vCPUs (Intel Xeon).", "r²SCAN+rVV10 single point of a molecule in VASP, after a rough start in RPBE (5 atoms): 165 s on 8 vCPUs (AMD EPYC).", "r²SCAN+rVV10 search for saddles and their ends in VASP, with the learned potential PET-MAD choosing the steps (133 atoms): 10,062 s on 32 vCPUs (AMD EPYC).", "search for the lowest product with the learned potential PET-MAD and D3(BJ) (133 atoms): 262 s on 16 vCPUs (Intel Xeon).", "rev-vdW-DF2 single point of a molecule in VASP, after a rough start in RPBE (5 atoms): 103 s on 8 vCPUs (AMD EPYC).", "RPBE single point of a molecule in VASP, after a rough start in RPBE (5 atoms): 34 s on 8 vCPUs (AMD EPYC).", "HSE06-D3(BJ) single point of a molecule in VASP, after a rough start in RPBE (5 atoms): 48 s on 8 vCPUs (AMD EPYC).", "rev-vdW-DF2 single point in VASP, after a rough start in RPBE, 4 runs (128 to 133 atoms): 730 to 1,482 s each on 16 vCPUs (AMD EPYC, Intel Xeon).", "RPBE single point in VASP, after a rough start in RPBE, 4 runs (128 to 133 atoms): 513 to 886 s each on 16 vCPUs (AMD EPYC).", "HSE06-D3(BJ) single point in VASP, after a rough start in RPBE, 4 runs (128 to 133 atoms): 1,217 to 1,844 s each on 32 vCPUs (AMD EPYC, Intel Xeon).", "r²SCAN+rVV10 force constants by finite differences in VASP, 4 runs (128 to 133 atoms): 11,652 to 15,438 s each on 32 vCPUs (AMD EPYC, Intel Xeon).", "r²SCAN+rVV10 force constants by finite differences in VASP (5 atoms): 1,954 s on 8 vCPUs (AMD EPYC)."]}